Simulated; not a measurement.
{"formula": "VCrFe6", "space_group": "Pm-3", "property": "electric field gradients and quadrupole couplings", "method": {"name": "r²SCAN", "program": "dft", "known_error": "In our tests on 74 crystals, none a known magnet or with a U, 83 quadrupole couplings lay typically 10% from the measured ones, but small ones can be far off, and in four salts with nearly degenerate d orbitals Fe's Mössbauer splittings were mostly 1.6 to 3 times too large."}, "notes": ["The gradients are for atoms at rest. Vzz is the tensor's principal value of largest size.", "The gradients are those of the magnetic state, whose order, uneven filling of the orbitals or slight distortion can give a site a gradient or an asymmetry that the structure's symmetry forbids. Where it makes a site's atoms differ, the largest is given.", "The remaining notes are on the crystal's structure and ground state.", "r²SCAN puts the magnetic metals Cr, Fe and Co too low in energy beside many of their compounds, so one that has been made can seem unstable, most of all where that element is among its competing phases.", "r²SCAN can give a metal moments that are too large, or that the real one lacks, and can choose the wrong order."], "structure": {"cell": {"a": 4.607}, "sites": [["V", "1a", 0, 0, 0], ["Cr", "1b", 0.5, 0.5, 0.5], ["Fe", "6f", 0.2506, 0, 0.5]], "relaxed_in": "r²SCAN", "starting_structure": "a calculated one from the Alexandria database"}, "values": {"sites": {"V": {"Vzz_1e21_V_per_m2": 0.0}, "Cr": {"Vzz_1e21_V_per_m2": 0.0}, "Fe": {"Vzz_1e21_V_per_m2": -4.19, "asymmetry": 0.35, "Vzz_axis": "along ⟨100⟩ (towards a neighbouring Fe)"}}}, "ground_state": {"method": "r²SCAN", "program": "dft", "energy_above_hull_meV_per_atom": 101, "magnetic_order": "ferrimagnetic"}, "notes_on_the_results": {"notes": ["By Löwdin's projections, Fe's d orbitals hold 6.73 electrons, and dxy + dx²−y² − (dxz + dyz)/2 − dz² is −0.17, with z along the axis of Vzz. These counts move charge from anions to cations, so they compare only between sites with like neighbours, and to about 0.03 electron. A positive imbalance makes Vzz more positive, but uneven p orbitals, which aren't counted, often outweigh it."]}, "run_times": {"this_property": ["r²SCAN single point with electric field gradients, 2 runs (8 atoms, spin-polarised): 32 s (2,000 k-points) and 52 s (4,394 k-points) on 16 vCPUs (AMD EPYC).", "r²SCAN single point (8 atoms, 1,024 k-points, spin-polarised): 63 s on 4 vCPUs (AMD EPYC).", "Together these used 27 vCPU-minutes."]}}